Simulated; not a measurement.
{"formula": "Pt0.25Pd0.75Ge", "space_group": "Pnma", "property": "random alloy", "of": {"alloy": "Pt1-xPdxGe", "x": 0.75}, "method": {"name": "r²SCAN on a special quasirandom cell of 64 atoms, at 0 K and without the entropy of mixing", "program": "The DFT code, and icet 4.0 for the arrangement", "known_error": "We have no test on such alloys, and in our tests on eight alloys of two metals, the mixing energy missed the measured or fitted one by 17 meV per atom on average, and by 48 in Cu–Au."}, "notes": ["Neither end member was found to have moments, and the cell was calculated without spin.", "The formation energy is relative to fcc Pt, fcc Pd (ferromagnetic in r²SCAN, unlike the real metal; the moments lower that metal by about 10 meV per Pd atom) and diamond Ge."], "values": {"mixing_energy_meV_per_atom": -8.3, "interaction_parameter_eV_per_shared_site": -0.088, "formation_energy_eV_per_atom": -0.44, "density_g_per_cm3": 10.3, "volume_Å3_per_atom": 16.22, "volume_above_vegards_law_percent": 0.1}, "structure": {"cell": {"a": 5.766, "b": 3.61, "c": 6.233}, "sites": [[{"Pt": 0.25, "Pd": 0.75}, "4c", -0.0023, 0.25, 0.1921], ["Ge", "4c", 0.3134, 0.25, 0.9193]], "relaxed_in": "r²SCAN", "starting_structure": "one between the relaxed PtGe and PdGe, both begun in the structure of PtGe, which is a measured one from the Crystallography Open Database"}, "ground_state": {"method": "r²SCAN", "program": "dft", "energy_above_hull_meV_per_atom": 0}, "notes_on_the_results": {"notes": ["Among measured and predicted phases the hull is of PdGe (Pnma) and PdPtGe2 (P2_1/m), and lies 8 meV per atom below the end members in this structure, from which the mixing energy is taken.", "The mixing energy takes the end members on the cell's own k-points, and would be −7.4 meV per atom with them on their usual meshes. In our tests on small cells of metals, the k-points left errors of up to 4 meV per atom in the mixing energy.", "The structure is the supercell's average, in PtGe's symmetry, and the atoms lie up to 0.05 Å from its sites. A learned potential took the relaxation's first steps, and DFT finished it.", "Another structure of this formula, one from OQMD in space group Pm, is level with the crystal, and has nearly the same volume."]}, "run_times": {"this_property": ["r²SCAN single point, 5 runs (8 atoms): from 9 s (72 k-points, spin-polarised) to 44 s (648 k-points) on 4 vCPUs, summing to 2.0 min.", "r²SCAN relaxation, 2 runs (8 atoms): 8 s (300 k-points, 5 steps) and 10 s (648 k-points, 4 steps) on 16 vCPUs (AMD EPYC).", "r²SCAN single point with band energies (8 atoms, 350 k-points, bands at 271 k-points): 10 s on 16 vCPUs (AMD EPYC).", "r²SCAN single point with density of states (8 atoms, 160 k-points, 1,280-point k-mesh for the density of states): 13 s on 4 vCPUs (AMD EPYC).", "r²SCAN+SOC single point with density of states (8 atoms, 160 k-points, 1,280-point k-mesh for the density of states): 25 s on 16 vCPUs (AMD EPYC).", "The learned potential PET-MAD, first guess at the structure, which DFT may not use (8 atoms): 14 s on 4 vCPUs (AMD EPYC).", "r²SCAN single point, 7 runs (8 atoms): from 8 s (240 k-points, light settings) to 31 s (1,000 k-points) on 4 vCPUs (AMD EPYC), summing to 2.1 min.", "r²SCAN single point (64 atoms, 5×5×5 k-mesh): 5.6 min on 16 vCPUs (AMD EPYC).", "r²SCAN relaxation, 3 runs: from 12 s (8 atoms, 320 k-points, 5 steps) to 4.1 min (64 atoms, 48 k-points, 4 steps) on 16 vCPUs, summing to 4.6 min.", "r²SCAN single point with band energies (8 atoms, 320 k-points, bands at 292 k-points): 10 s on 16 vCPUs (AMD EPYC).", "The learned potential PET-MAD, relaxations of the shaken end members, with the choice of their supercell (64 atoms): 51 s on 4 vCPUs (AMD EPYC).", "icet and the learned potential PET-MAD, search for a special quasirandom structure, and its relaxation to start DFT from (64 atoms): 36 s on 4 vCPUs (AMD EPYC).", "Together these used 3.4 vCPU-hours.", "Of these, the runs added for a random alloy's supercell (methods run: r²SCAN, a learned potential) used 3.3 vCPU-hours.", "A calculation may also rest on runs that weren't added for it.", "Its runs, timed or not, include those on its pure end members."]}}